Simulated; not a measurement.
{"formula": "CsCrPuO6", "space_group": "Imma", "property": "Bader charges", "method": {"name": "r²SCAN+U (U = 1 eV on Cr and 1 eV on Pu), with Bader's analysis of the density", "program": "our DFT code", "known_error": "In our tests on over 100 crystals, our DFT code's and VASP's mean charges of an element differed by 0.01 e in the median, and by about 0.3 e at most, in perchlorates, where our DFT code's match a calculation with all the electrons."}, "notes": ["Sites are numbered by element in the order of the structure's list, and are given only where an element's atoms differ by 0.05 e or more.", "A Bader charge is not an oxidation state: in a salt it's usually smaller, and in an alloy it also counts how the atoms share the space.", "Our own script averages the atoms' charges, and gives any maximum of the density on a bond between two like atoms of a non-metal or metalloid to those atoms.", "Electrons between the atoms, as in an electride, count as an atom's unless the density has a maximum there.", "The values leave out spin–orbit coupling.", "The remaining notes are on the crystal's structure and ground state.", "r²SCAN+U can choose the wrong magnetic order, or give one to a crystal that really has none."], "caution": "The crystal's structure or ground state is in some doubt; see the notes after the results.", "structure": {"cell": {"a": 6.944, "b": 7.761, "c": 10.293}, "sites": [["Cs", "4e", 0, 0.25, 0.6131], ["Cr", "4c", 0.25, 0.25, 0.25], ["Pu", "4a", 0, 0, 0], ["O", "4e", 0, 0.25, 0.2937], ["O", "4e", 0, 0.25, 0.9187], ["O", "16j", 0.2008, 0.0701, 0.1218]], "relaxed_in": "r²SCAN+U (U = 1 eV on Cr and 1 eV on Pu)", "starting_structure": "a calculated one from the Alexandria database"}, "values": {"mean_charges_e": {"Cs": 0.91, "Cr": 2.11, "Pu": 2.78, "O": -0.97}, "charges_of_unlike_sites_e": {"O1": -0.93, "O2": -1.02, "O3": -0.96}, "mean_basin_volumes_Å3": {"Cs": 35.3, "Cr": 6.8, "Pu": 13.1, "O": 13.9}}, "ground_state": {"method": "r²SCAN+U", "program": "our DFT code", "energy_above_hull_meV_per_atom": 219, "magnetic_order": "ferromagnetic"}, "notes_on_the_results": {"notes": ["The remaining notes are on the crystal's structure and ground state.", "The ground state's moments on plutonium are the spins alone, without the orbital moments that spin–orbit coupling brings. The real moments on plutonium, and their order, may be quite different, or they may vanish.", "The crystal comes out as a metal with its U, which suits insulators: a U favours moments, and an order of charges or orbitals that would open a gap can be missed."]}, "run_times": {"this_property": ["Our DFT code, r²SCAN+U single point with Bader charges (18 atoms, 384 k-points, spin-polarised): 71 s on 16 vCPUs (Intel Xeon)."]}}